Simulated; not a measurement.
{"formula": "WSi2", "space_group": "I4/mmm", "property": "relaxed structure and ground state", "method": {"name": "r²SCAN+rVV10", "program": "dft", "spin_orbit_shift_from": {"band gap": "r²SCAN+rVV10+SOC", "formation energy": "r²SCAN+rVV10+SOC"}, "in_general": "The crystal is relaxed with density functional theory in a plane-wave PAW code, using r²SCAN+rVV10, with spin. That is r²SCAN, a meta-GGA functional, with the nonlocal rVV10 term for dispersion forces. DFT starts from a learned potential's guess (PET-MAD or PET-OMat) where that lies near the starting structure, and from the starting structure too where the guess goes far. A few collinear magnetic orders are tried wherever a moment survives, and the relaxation keeps the starting symmetry unless such an order lowers it. All this is at 0 K, for perfectly ordered crystals, without zero-point energy, spin–orbit coupling or a Hubbard U."}, "values": {"volume_Å3_per_atom": 13.35, "density_g_per_cm3": 9.95, "formation_energy_eV_per_atom": -0.334, "cohesive_energy_eV_per_atom": 6.34, "band_gap_eV": 0.0, "formation_energy_with_spin_orbit_eV_per_atom": -0.311, "band_gap_with_spin_orbit_eV": 0.0, "magnetic_order": "none"}, "structure": {"cell": {"a": 3.206, "c": 7.795}, "sites": [["W", "2a", 0, 0, 0], ["Si", "4e", 0, 0, 0.3348]], "relaxed_in": "r²SCAN+rVV10", "starting_structure": "a measured one from the Crystallography Open Database", "before_relaxation": {"space_group": "I4/mmm", "cell": {"a": 3.214, "c": 7.83}, "sites": [["W", "2a", 0, 0, 0], ["Si", "4e", 0, 0, 0.3347]]}}, "measured": ["Measured at an unlisted temperature: a = 3.214 Å and c = 7.830 Å (Materials Research Society Symposia Proceedings 646 N4.3.1, 2001; COD 1532195). The relaxed volume is 0.9% smaller. In the measured cell, the relaxed fractional coordinates put every atom within 0.01 Å of its measured place."], "notes_on_the_results": {"notes": ["Relaxed WSi₂: space group I4/mmm, 3 atoms in the primitive cell, 13.35 Å³ per atom, 9.95 g/cm³", "Neighbours: W has 10 Si at 2.61 Å and 4 W at 3.21 Å. Si has 5 Si (1 at 2.58 and 4 at 2.62 Å) and 5 W at 2.61 Å.", "Formation energy: −0.334 eV per atom, from bcc W (space group Im-3m) and Si (space group Fd-3m).", "Cohesive energy: 6.34 eV per atom, from free atoms. The elements' own are W 8.40, Si 4.82. The calculated values leave out spin–orbit coupling.", "Magnetism: no moments. No lower state came from starting with parallel spins.", "Band gap (r²SCAN+rVV10): none, so it is a metal. Its electrons could fill whole bands, but these overlap the next by at least 1.34 eV. The density of states at the Fermi level, averaged over about 0.1 eV, is 0.06 per eV per atom.", "In r²SCAN+rVV10 it is a metal with spin–orbit coupling and without it. The coupling hardly changes the density of states at the Fermi level.", "In r²SCAN+rVV10 the coupling raises the formation energy by 0.023 eV per atom, to −0.311."]}, "run_times": {"this_calculation": ["r²SCAN+rVV10 single point, 4 runs (3 atoms): from 3 s (864 k-points, light settings) to 8 s (864 k-points, spin-polarised, light settings) on 4 vCPUs (AMD EPYC), summing to 22 s.", "r²SCAN+rVV10 relaxation (3 atoms, 972 k-points, 5 steps): 12 s on 4 vCPUs (AMD EPYC).", "r²SCAN+rVV10 relaxation (3 atoms, 5,400 k-points, 5 steps): 7 s on 16 vCPUs (AMD EPYC).", "r²SCAN+rVV10 single point with band energies (3 atoms, 1,125 k-points, bands at 399 k-points): 5 s on 4 vCPUs (AMD EPYC).", "r²SCAN+rVV10 single point with density of states (3 atoms, 4,000 k-points): 8 s on 4 vCPUs (AMD EPYC).", "r²SCAN+rVV10+SOC single point with density of states (3 atoms, 4,000 k-points): 17 s on 16 vCPUs (AMD EPYC).", "Together these used 9.5 vCPU-minutes."]}}